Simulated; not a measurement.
{"material": "amorphous SiO₂/largely crystalline HfO₂ with an oxide layer of 75% Mg and 25% Ca", "family": "dipole layers between amorphous silica and largely crystalline hafnia", "design": {"dopant": "Mg", "codopant": "Ca", "share": 25}, "added_cations_1e14_per_cm2": {"Ca": 1.81, "Mg": 5.44}, "method": "Learned potentials made this structure. NEP89 quenched the two films, and PET-MAD relaxed them, and then, with every mass set to 25 u, melted the middle of the stack at 5000 K, held it at 3200 K for 4.5 ps, cooled it to 1400 K in 9 ps and then to 100 K, and relaxed it. r²SCAN at 500 eV (PAW, Γ point, dipole correction) then relaxed it for up to 12 steps, towards 0.12 eV/Å. Atoms tagged 0 stayed where the potentials put them, and those tagged 2 moved as one body. The undoped stacks' and crystalline oxides' values were calculated beforehand in the DFT code, with the same PAW files. A threshold shift is the vacuum step of a blank, which is the same stack with a layer of HfO₂, less this stack's.", "check_against_measurements": "This method missed its check: for six elements, differences between mean shifts were 0.32 V off, where 0.25 was allowed and predicting no change gives 0.44. That supports a large change's direction, and not its size. The other quantities are unchecked. No measured shift was compared for Ca.", "limits": "There is no silicon channel, gate metal or fixed charge, and the layer was put at the interface by hand. The potentials have no explicit long-range electrostatics. PET-MAD's energies favour large dipoles more than r²SCAN's do, so it probably exaggerates differences between layers. The slab's free faces can set its gap. The melt's height is fixed by an assumed volume for each oxide, which the added thickness mostly repeats.", "note": "This is one small glass. Its step scatters from glass to glass by 0.6 to 1.2 V, depending on the layer, so only the mean of many is a prediction. A state's shares are as the DFT code divides it among the atoms, and another division would give other shares.", "zero_of_the_shifts": "The blank only adds HfO₂ to HfO₂, which should shift nothing, yet its vacuum step lies 0.26 ± 0.05 V from that of the stack with no layer, for an unknown cause. So the zero of these shifts is unsure by about that much, and those from the blank were mostly more negative than the measured ones.", "threshold_shift_of_all_cells_V": {"mean": -0.391, "standard_error": 0.074, "cells": 128, "mean_from_the_stack_with_no_layer": -0.126}, "r2SCAN": {"vacuum_step_hafnia_less_silica_eV": -0.064, "slab_gap_eV": 3.871, "highest_filled_state_shares": {"Si": 0.03, "O": 0.94, "Hf": 0.01, "Mg": 0.02, "Ca": 0.0}, "lowest_empty_state_shares": {"Si": 0.24, "O": 0.65, "Hf": 0.02, "Mg": 0.08, "Ca": 0.01}, "threshold_shift_V": -1.415, "largest_force_left_eV_per_angstrom": 0.114, "dopants": {"Ca": {"effective_coordination_number": 4.66, "oxygen_bond_angstrom": 2.4, "share_of_its_oxygens_on_Si": 0.67, "share_of_its_oxygens_on_Hf": 0.67}, "Mg": {"effective_coordination_number": 3.87, "oxygen_bond_angstrom": 1.997, "share_of_its_oxygens_on_Si": 0.52, "share_of_its_oxygens_on_Hf": 0.57}}, "Si_O_Si_bridges": 40, "oxygens_on_one_Si": 16, "O_O_bonds": 0}, "structure_from_the_learned_potentials": {"cell_angstrom": [10.5, 10.5, 28.0], "elements": "Si O Si O O O O O O Si O O Si O O O Si O O O Si O O O Si O O O O O Si O Si Si Si Si Si Si O O O O O Si Si O O O Si O O Si O Si Si O O Si O Si O O O O Si O O O O O Si O O Hf O O O O O O O O Hf Hf O Hf O O Hf O O O O O O O O O Hf Hf Hf Hf Hf Hf Hf O Hf O O O O O Hf Hf Hf Hf O O O Hf O O O Hf O O O Hf O O O O O Hf Hf O O O O Hf O Hf O O Mg Mg O O O Mg O O O Mg Ca Mg O O Ca Mg", "tags": "0010100110000100011111110000010100001110001101101101011001100100011011102112212211121121212121122212121112211112112122112222112222121221121212211111111111111111", "positions_angstrom": [[4.132, 8.754, 5.888], [2.688, 8.373, 5.186], [7.316, 10.398, 15.444], [7.721, 10.191, 6.25], [5.021, 0.8, 18.504], [3.812, 10.216, 6.496], [1.936, 1.716, 6.007], [4.142, 2.675, 10.304], [5.661, 8.61, 9.962], [5.612, 3.394, 6.6], [0.353, 2.418, 8.097], [10.269, 0.332, 6.603], [8.254, 7.881, 8.424], [9.262, 3.158, 10.211], [8.756, 3.938, 7.859], [3.432, 5.638, 8.306], [9.342, 2.672, 8.69], [1.71, 1.523, 10.533], [1.517, 7.329, 12.503], [6.868, 2.14, 10.501], [4.226, 8.998, 10.596], [5.796, 4.518, 10.883], [9.794, 8.578, 13.297], [1.563, 6.212, 10.053], [0.407, 1.832, 6.558], [3.043, 1.366, 8.276], [9.001, 9.326, 8.406], [4.945, 4.82, 6.177], [0.233, 7.231, 5.508], [1.586, 4.56, 12.159], [9.237, 6.753, 5.946], [3.172, 8.126, 9.775], [8.638, 3.799, 6.232], [2.546, 6.866, 8.931], [3.883, 5.871, 6.752], [1.753, 7.31, 6.034], [2.022, 6.047, 11.627], [8.366, 2.366, 11.302], [4.103, 0.148, 10.249], [9.83, 2.774, 5.731], [2.514, 5.866, 5.856], [5.71, 3.415, 8.204], [0.883, 9.804, 11.614], [0.636, 0.892, 11.612], [7.04, 8.724, 6.03], [9.476, 1.102, 11.54], [4.37, 9.2, 12.17], [8.46, 1.379, 8.212], [5.722, 3.286, 9.884], [7.32, 9.776, 11.54], [4.424, 7.41, 6.776], [6.941, 8.322, 10.93], [5.634, 8.903, 5.226], [8.041, 3.953, 14.105], [0.828, 8.745, 12.902], [9.16, 6.843, 7.569], [8.917, 5.226, 5.519], [3.173, 1.399, 9.837], [8.019, 7.547, 9.97], [3.354, 1.25, 6.708], [6.888, 8.104, 7.552], [3.649, 5.896, 11.647], [7.098, 3.296, 5.935], [4.581, 2.198, 6.196], [8.854, 0.055, 7.362], [1.728, 9.606, 14.003], [3.39, 1.128, 14.392], [1.863, 7.658, 7.653], [8.227, 3.116, 12.688], [6.566, 7.299, 12.092], [1.849, 0.725, 14.328], [8.114, 7.74, 5.284], [9.143, 1.262, 22.759], [6.582, 10.041, 18.593], [3.359, 4.762, 19.046], [6.334, 1.26, 22.81], [9.144, 4.765, 22.757], [7.777, 8.337, 19.199], [1.404, 3.011, 20.998], [3.899, 8.261, 22.76], [4.994, 4.323, 16.111], [3.088, 6.701, 16.852], [5.506, 5.769, 12.697], [10.438, 10.009, 22.386], [1.724, 4.592, 15.156], [4.168, 2.86, 18.631], [3.894, 1.267, 22.755], [2.615, 1.35, 19.173], [7.772, 1.262, 21.286], [4.33, 4.099, 13.621], [3.935, 6.51, 20.801], [5.665, 1.755, 13.017], [9.15, 8.263, 22.76], [7.086, 8.987, 14.579], [0.416, 7.106, 15.67], [3.891, 4.765, 22.761], [6.333, 4.76, 22.811], [3.929, 3.018, 20.8], [0.088, 5.127, 16.313], [5.188, 6.512, 22.386], [6.783, 4.613, 17.186], [2.523, 4.763, 21.284], [1.308, 1.767, 17.358], [9.013, 6.684, 18.633], [4.12, 6.622, 18.64], [6.654, 3.012, 20.997], [10.441, 6.512, 22.382], [3.14, 2.608, 16.981], [8.159, 4.79, 19.017], [7.836, 1.044, 19.214], [0.067, 3.405, 17.357], [9.18, 3.01, 20.803], [3.59, 5.38, 15.325], [5.116, 2.309, 14.734], [7.771, 4.762, 21.286], [3.45, 9.998, 18.653], [9.183, 10.01, 20.802], [1.085, 4.762, 22.808], [4.555, 6.751, 14.211], [1.276, 7.934, 17.271], [1.084, 1.261, 22.814], [6.34, 8.263, 22.812], [6.658, 10.011, 20.994], [5.184, 3.012, 22.384], [7.736, 10.012, 16.98], [5.876, 6.166, 17.917], [6.659, 6.513, 21.0], [5.191, 10.01, 22.384], [1.407, 10.012, 20.998], [3.934, 10.008, 20.803], [10.122, 8.464, 18.165], [9.184, 6.513, 20.8], [2.573, 8.121, 19.136], [2.526, 8.263, 21.286], [2.52, 1.262, 21.287], [10.449, 1.155, 18.592], [6.067, 3.207, 18.264], [1.41, 6.514, 20.992], [8.371, 0.702, 14.563], [10.434, 3.01, 22.386], [2.142, 9.863, 17.141], [7.776, 8.262, 21.287], [1.091, 8.26, 22.809], [5.001, 8.69, 18.397], [0.782, 3.638, 13.707], [9.416, 10.121, 18.834], [8.562, 5.883, 16.683], [5.804, 0.556, 15.563], [7.161, 3.281, 15.288], [3.494, 3.854, 11.872], [9.587, 4.323, 14.53], [0.396, 6.084, 18.101], [0.909, 1.297, 15.467], [9.239, 2.72, 18.84], [4.713, 9.115, 14.35], [5.728, 0.473, 11.65], [1.128, 1.607, 13.014], [7.264, 5.339, 13.732], [8.569, 7.225, 14.692], [8.449, 9.966, 13.112]]}, "structure_after_r2SCAN": {"cell_angstrom": [10.5, 10.5, 28.0], "elements": "Si O Si O O O O O O Si O O Si O O O Si O O O Si O O O Si O O O O O Si O Si Si Si Si Si Si O O O O O Si Si O O O Si O O Si O Si Si O O Si O Si O O O O Si O O O O O Si O O Hf O O O O O O O O Hf Hf O Hf O O Hf O O O O O O O O O Hf Hf Hf Hf Hf Hf Hf O Hf O O O O O Hf Hf Hf Hf O O O Hf O O O Hf O O O Hf O O O O O Hf Hf O O O O Hf O Hf O O Mg Mg O O O Mg O O O Mg Ca Mg O O Ca Mg", "tags": "0010100110000100011111110000010100001110001101101101011001100100011011102112212211121121212121122212121112211112112122112222112222121221121212211111111111111111", "positions_angstrom": [[4.132, 8.754, 5.888], [2.688, 8.373, 5.186], [7.174, 9.844, 15.448], [7.721, 10.191, 6.25], [4.962, 0.01, 18.542], [3.812, 10.216, 6.496], [1.936, 1.716, 6.007], [4.177, 2.46, 10.285], [5.614, 8.225, 9.979], [5.612, 3.394, 6.6], [0.353, 2.418, 8.097], [10.269, 0.332, 6.603], [8.254, 7.881, 8.424], [9.182, 3.115, 10.217], [8.756, 3.938, 7.859], [3.432, 5.638, 8.306], [9.342, 2.672, 8.69], [1.789, 1.124, 10.528], [1.439, 6.961, 12.45], [6.86, 1.923, 10.406], [4.258, 8.828, 10.593], [5.811, 4.294, 10.888], [9.715, 8.13, 13.282], [1.538, 6.101, 9.959], [0.407, 1.832, 6.558], [3.043, 1.366, 8.276], [9.001, 9.326, 8.406], [4.945, 4.82, 6.177], [0.233, 7.231, 5.508], [1.539, 4.255, 11.962], [9.237, 6.753, 5.946], [3.078, 8.1, 9.822], [8.638, 3.799, 6.232], [2.546, 6.866, 8.931], [3.883, 5.871, 6.752], [1.753, 7.31, 6.034], [1.989, 5.768, 11.503], [8.361, 2.1, 11.183], [4.249, -0.053, 10.132], [9.83, 2.774, 5.731], [2.514, 5.866, 5.856], [5.71, 3.415, 8.204], [0.705, 9.421, 11.523], [0.588, 0.522, 11.496], [7.04, 8.724, 6.03], [9.508, 0.879, 11.207], [4.394, 9.06, 12.158], [8.46, 1.379, 8.212], [5.737, 3.097, 9.861], [7.266, 9.489, 11.556], [4.424, 7.41, 6.776], [6.913, 8.025, 10.946], [5.634, 8.903, 5.226], [7.975, 3.466, 14.061], [0.718, 8.359, 12.811], [9.16, 6.843, 7.569], [8.917, 5.226, 5.519], [3.243, 1.168, 9.818], [8.052, 7.432, 9.938], [3.354, 1.25, 6.708], [6.888, 8.104, 7.552], [3.614, 5.643, 11.561], [7.098, 3.296, 5.935], [4.581, 2.198, 6.196], [8.854, 0.055, 7.362], [1.69, 9.189, 13.851], [3.297, 0.728, 14.238], [1.863, 7.658, 7.653], [8.196, 2.612, 12.666], [6.602, 6.95, 12.077], [1.767, 0.296, 14.215], [8.114, 7.74, 5.284], [9.065, 0.439, 22.707], [6.497, 9.216, 18.591], [3.275, 3.94, 18.98], [6.256, 0.437, 22.758], [9.066, 3.942, 22.705], [7.696, 7.518, 19.144], [1.326, 2.188, 20.946], [3.821, 7.438, 22.708], [4.885, 3.724, 15.993], [2.974, 5.987, 16.822], [5.491, 5.433, 12.69], [10.36, 9.186, 22.334], [1.685, 3.997, 15.036], [4.145, 2.042, 18.582], [3.816, 0.444, 22.703], [2.528, 0.568, 19.095], [7.693, 0.439, 21.234], [4.251, 3.77, 13.505], [3.857, 5.687, 20.749], [5.654, 1.522, 13.069], [9.072, 7.44, 22.708], [6.948, 8.484, 14.506], [0.332, 6.448, 15.613], [3.813, 3.942, 22.709], [6.255, 3.937, 22.759], [3.851, 2.195, 20.748], [0.046, 4.436, 16.249], [5.11, 5.688, 22.334], [6.744, 3.918, 17.156], [2.445, 3.94, 21.232], [1.263, 1.094, 17.315], [8.98, 5.928, 18.601], [3.999, 5.813, 18.598], [6.576, 2.189, 20.945], [10.363, 5.688, 22.33], [3.187, 1.789, 16.884], [8.083, 3.988, 18.926], [7.776, 0.234, 19.167], [0.052, 2.727, 17.303], [9.102, 2.187, 20.751], [3.529, 4.855, 15.2], [4.983, 1.842, 14.807], [7.693, 3.939, 21.234], [3.377, 9.21, 18.607], [9.105, 9.187, 20.75], [1.006, 3.939, 22.756], [4.491, 6.352, 14.207], [1.205, 7.223, 17.229], [1.006, 0.438, 22.762], [6.262, 7.44, 22.76], [6.579, 9.188, 20.942], [5.105, 2.189, 22.332], [7.555, 9.272, 16.925], [5.766, 5.408, 17.906], [6.581, 5.69, 20.948], [5.113, 9.187, 22.332], [1.329, 9.189, 20.946], [3.856, 9.185, 20.751], [10.029, 7.724, 18.111], [9.106, 5.69, 20.748], [2.475, 7.346, 19.093], [2.448, 7.44, 21.234], [2.442, 0.439, 21.235], [10.376, 0.41, 18.471], [5.995, 2.41, 18.068], [1.332, 5.69, 20.94], [8.281, 0.166, 14.655], [10.356, 2.187, 22.334], [2.132, 9.08, 17.044], [7.698, 7.439, 21.235], [1.013, 7.437, 22.757], [4.907, 7.904, 18.326], [0.709, 3.308, 13.48], [9.355, 9.385, 18.796], [8.512, 5.211, 16.659], [5.678, 0.05, 15.523], [7.154, 2.797, 15.278], [3.453, 3.611, 11.774], [9.536, 3.835, 14.435], [0.355, 5.361, 18.043], [0.842, 0.66, 15.435], [9.138, 1.947, 18.768], [4.549, 8.683, 14.364], [5.715, 0.209, 11.774], [0.993, 1.198, 12.95], [7.204, 4.862, 13.694], [8.565, 6.728, 14.762], [8.301, 9.437, 13.203]]}, "run_times": ["melt and quench of 2 cells with the learned potential PET-MAD, 64 runs (160 atoms): 2,763 to 6,867 s each on 4 vCPUs (AMD EPYC).", "r²SCAN relaxation, 128 runs (160 atoms): 96 to 1,149 s each on 16 vCPUs (AMD EPYC, Intel Xeon).", "HSE06 single point, 4 runs (160 atoms): 396 to 776 s each on 16 vCPUs (AMD EPYC, Intel Xeon)."]}